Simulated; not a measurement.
{"material": "amorphous SiO₂/largely crystalline HfO₂ with an oxide layer of 75% Al and 25% Ag", "family": "dipole layers between amorphous silica and largely crystalline hafnia", "design": {"dopant": "Al", "codopant": "Ag", "share": 25}, "added_cations_1e14_per_cm2": {"Ag": 1.81, "Al": 5.44}, "method": "Learned potentials made this structure. NEP89 quenched the two films, and PET-MAD relaxed them, and then, with every mass set to 25 u, melted the middle of the stack at 5000 K, held it at 3200 K for 4.5 ps, cooled it to 1400 K in 9 ps and then to 100 K, and relaxed it. r²SCAN at 500 eV (PAW, Γ point, dipole correction) then relaxed it for up to 12 steps, towards 0.12 eV/Å. Atoms tagged 0 stayed where the potentials put them, and those tagged 2 moved as one body. The undoped stacks' and crystalline oxides' values were calculated beforehand in the DFT code, with the same PAW files. A threshold shift is the vacuum step of a blank, which is the same stack with a layer of HfO₂, less this stack's.", "check_against_measurements": "This method missed its check: for six elements, differences between mean shifts were 0.32 V off, where 0.25 was allowed and predicting no change gives 0.44. That supports a large change's direction, and not its size. The other quantities are unchecked. No measured shift was compared for Ag. Measured with Al alone, in other stacks: +40 mV for each 10¹⁴/cm² (Suarez-Segovia et al., IEEE Electron Device Letters), and +0.12 V for 0.56 nm of its oxide (Zheng et al., IEEE Transactions on Electron Devices, 2022).", "limits": "There is no silicon channel, gate metal or fixed charge, and the layer was put at the interface by hand. The potentials have no explicit long-range electrostatics. PET-MAD's energies favour large dipoles more than r²SCAN's do, so it probably exaggerates differences between layers. The slab's free faces can set its gap. The melt's height is fixed by an assumed volume for each oxide, which the added thickness mostly repeats.", "note": "This is one small glass. Its step scatters from glass to glass by 0.6 to 1.2 V, depending on the layer, so only the mean of many is a prediction. A state's shares are as the DFT code divides it among the atoms, and another division would give other shares.", "zero_of_the_shifts": "The blank only adds HfO₂ to HfO₂, which should shift nothing, yet its vacuum step lies 0.26 ± 0.05 V from that of the stack with no layer, for an unknown cause. So the zero of these shifts is unsure by about that much, and those from the blank were mostly more negative than the measured ones.", "threshold_shift_of_all_cells_V": {"mean": -0.353, "standard_error": 0.078, "cells": 125, "mean_from_the_stack_with_no_layer": -0.095}, "r2SCAN": {"vacuum_step_hafnia_less_silica_eV": -1.626, "slab_gap_eV": 3.733, "highest_filled_state_shares": {"O": 0.37, "Si": 0.01, "Hf": 0.01, "Ag": 0.6, "Al": 0.01}, "lowest_empty_state_shares": {"O": 0.49, "Si": 0.03, "Hf": 0.12, "Ag": 0.3, "Al": 0.06}, "threshold_shift_V": 0.878, "largest_force_left_eV_per_angstrom": 0.095, "dopants": {"Ag": {"effective_coordination_number": 3.18, "oxygen_bond_angstrom": 2.355, "share_of_its_oxygens_on_Si": 0.86, "share_of_its_oxygens_on_Hf": 0.57}, "Al": {"effective_coordination_number": 3.91, "oxygen_bond_angstrom": 1.776, "share_of_its_oxygens_on_Si": 0.47, "share_of_its_oxygens_on_Hf": 0.47}}, "Si_O_Si_bridges": 41, "oxygens_on_one_Si": 14, "O_O_bonds": 0}, "structure_from_the_learned_potentials": {"cell_angstrom": [10.5, 10.5, 28.0], "elements": "O Si Si O Si Si O O O O O O O O Si Si O Si O O Si O Si O O O O O O O O O Si Si Si Si O Si O O O O O O O O O Si Si Si O O Si O Si Si Si O O Si O Si O O O O O O O O Si O O O O Hf O Hf Hf O O Hf O O Hf O O O O O O O O O Hf O O O O Hf Hf O Hf Hf Hf O O Hf O Hf O O Hf Hf Hf O Hf O Hf Hf O Hf O O O O O O O O O O O O Hf O O Hf O O Hf Hf O O O Ag O O O Al Al Ag O O O O Al Al Al Al O O", "tags": "001111010100100111101010100001111000001110011111100001000101111000001001212112212111211222221112121212211222212222211212111111122121111222211212111111111111111111", "positions_angstrom": [[3.792, 8.636, 7.541], [7.759, 6.128, 5.808], [9.784, 1.221, 9.406], [4.762, 9.819, 12.073], [0.1, 8.725, 8.89], [1.033, 8.488, 11.884], [2.529, 9.743, 5.612], [4.03, 4.966, 9.677], [0.84, 8.974, 7.415], [9.69, 7.408, 8.748], [9.82, 1.981, 7.944], [0.315, 0.647, 5.924], [1.026, 8.523, 10.248], [5.934, 2.507, 5.518], [5.158, 8.145, 8.282], [4.828, 9.834, 10.49], [6.877, 1.487, 12.417], [3.196, 1.143, 8.905], [1.725, 3.745, 11.809], [5.305, 6.587, 7.9], [9.09, 3.68, 14.958], [7.894, 6.068, 7.419], [4.676, 5.054, 11.147], [7.062, 10.428, 5.472], [6.289, 2.653, 9.96], [6.581, 5.103, 5.36], [7.075, 1.338, 7.67], [5.059, 8.904, 5.234], [7.426, 7.683, 5.399], [5.027, 8.329, 9.874], [1.005, 9.976, 12.553], [6.113, 0.11, 9.887], [7.733, 5.329, 11.18], [0.003, 4.905, 5.947], [1.467, 10.311, 6.697], [2.9, 5.617, 5.741], [6.392, 8.9, 7.54], [5.436, 4.038, 5.825], [4.687, 3.734, 12.059], [3.621, 6.013, 11.931], [7.881, 3.818, 11.726], [0.161, 3.307, 5.794], [8.515, 2.015, 5.621], [6.159, 5.674, 10.912], [2.758, 1.608, 12.194], [0.51, 1.604, 10.428], [2.777, 2.47, 9.702], [7.366, 2.374, 11.187], [6.081, 1.423, 8.925], [7.073, 1.446, 6.051], [10.377, 5.223, 7.546], [4.625, 1.343, 8.249], [3.629, 8.592, 5.905], [8.64, 5.298, 9.811], [6.535, 8.962, 5.901], [9.963, 1.967, 6.324], [4.356, 5.309, 8.165], [7.701, 3.02, 14.545], [9.2, 5.596, 5.226], [1.799, 2.375, 10.987], [3.391, 10.411, 9.957], [3.25, 6.874, 13.226], [9.78, 10.116, 9.153], [1.372, 5.433, 5.273], [4.016, 4.548, 5.154], [2.956, 5.472, 7.366], [5.168, 4.098, 7.44], [2.117, 0.875, 7.77], [3.167, 3.497, 14.502], [3.246, 7.139, 5.333], [9.157, 5.873, 8.399], [8.529, 1.611, 10.324], [4.336, 7.473, 22.846], [10.304, 2.613, 14.628], [0.838, 10.287, 22.801], [7.369, 5.165, 17.583], [3.344, 2.493, 16.928], [0.838, 3.667, 21.311], [4.338, 8.919, 21.324], [6.07, 6.709, 17.95], [6.09, 5.082, 20.83], [1.526, 2.602, 15.638], [4.353, 2.426, 19.322], [8.902, 6.356, 17.424], [4.337, 3.666, 21.313], [5.372, 1.787, 15.14], [4.077, 8.487, 16.805], [6.09, 10.332, 20.84], [0.837, 5.032, 22.786], [7.835, 10.286, 22.801], [7.84, 5.033, 22.786], [2.588, 5.081, 20.83], [6.672, 8.528, 16.234], [7.865, 0.086, 14.649], [5.234, 6.997, 15.886], [7.835, 2.229, 22.842], [9.158, 7.74, 14.896], [7.835, 7.473, 22.845], [4.676, 7.126, 13.978], [6.086, 6.328, 22.416], [9.45, 9.989, 18.697], [4.335, 2.227, 22.844], [0.838, 8.92, 21.326], [2.505, 1.942, 18.731], [4.152, 0.343, 16.094], [2.588, 2.552, 21.029], [9.588, 7.806, 21.035], [7.837, 8.92, 21.325], [9.586, 10.332, 20.845], [6.247, 1.98, 18.815], [6.086, 7.806, 21.033], [2.587, 10.333, 20.842], [9.586, 6.327, 22.416], [9.586, 1.085, 22.425], [2.587, 6.328, 22.416], [0.747, 9.097, 19.109], [4.785, 3.703, 15.85], [0.837, 2.229, 22.841], [5.991, 8.74, 18.255], [6.087, 1.081, 22.423], [0.633, 1.723, 17.334], [9.72, 2.911, 18.287], [7.8, 9.01, 19.151], [4.242, 8.668, 19.258], [3.793, 5.572, 16.356], [5.698, 0.315, 17.748], [7.849, 3.676, 19.105], [9.586, 2.554, 21.031], [4.341, 10.285, 22.798], [8.104, 6.46, 12.29], [4.338, 5.032, 22.787], [1.274, 7.3, 16.849], [6.3, 5.233, 15.766], [0.983, 3.269, 19.224], [2.537, 8.662, 18.195], [9.588, 5.081, 20.829], [6.085, 2.553, 21.03], [7.836, 3.668, 21.312], [2.588, 7.807, 21.034], [1.227, 4.415, 16.336], [3.03, 10.307, 13.162], [2.587, 1.083, 22.424], [5.993, 3.35, 17.444], [0.837, 7.473, 22.845], [8.933, 3.782, 16.654], [6.324, 8.016, 12.493], [2.753, 0.077, 17.794], [2.174, 6.345, 14.274], [2.614, 8.242, 12.514], [8.175, 9.138, 15.519], [2.064, 5.874, 15.958], [9.824, 0.556, 13.5], [9.417, 9.165, 16.872], [0.097, 7.38, 12.497], [4.357, 9.757, 14.546], [9.466, 5.119, 14.367], [9.396, 6.617, 13.496], [3.165, 3.334, 12.78], [6.923, 1.515, 14.165], [9.959, 7.431, 16.565], [2.456, 0.819, 14.929], [8.54, 1.261, 18.505]]}, "structure_after_r2SCAN": {"cell_angstrom": [10.5, 10.5, 28.0], "elements": "O Si Si O Si Si O O O O O O O O Si Si O Si O O Si O Si O O O O O O O O O Si Si Si Si O Si O O O O O O O O O Si Si Si O O Si O Si Si Si O O Si O Si O O O O O O O O Si O O O O Hf O Hf Hf O O Hf O O Hf O O O O O O O O O Hf O O O O Hf Hf O Hf Hf Hf O O Hf O Hf O O Hf Hf Hf O Hf O Hf Hf O Hf O O O O O O O O O O O O Hf O O Hf O O Hf Hf O O O Ag O O O Al Al Ag O O O O Al Al Al Al O O", "tags": "001111010100100111101010100001111000001110011111100001000101111000001001212112212111211222221112121212211222212222211212111111122121111222211212111111111111111111", "positions_angstrom": [[3.792, 8.636, 7.541], [7.759, 6.128, 5.808], [9.792, 1.217, 9.401], [4.8, 9.804, 12.036], [0.117, 8.719, 8.881], [1.112, 8.482, 11.811], [2.529, 9.743, 5.612], [4.045, 4.942, 9.671], [0.84, 8.974, 7.415], [9.693, 7.408, 8.761], [9.82, 1.981, 7.944], [0.315, 0.647, 5.924], [1.12, 8.526, 10.179], [5.934, 2.507, 5.518], [5.158, 8.145, 8.282], [4.85, 9.836, 10.459], [6.836, 1.482, 12.34], [3.197, 1.146, 8.903], [1.727, 3.738, 11.815], [5.305, 6.587, 7.9], [9.276, 3.635, 14.796], [7.894, 6.068, 7.419], [4.673, 5.059, 11.142], [7.062, 10.428, 5.472], [6.29, 2.677, 9.924], [6.581, 5.103, 5.36], [7.075, 1.338, 7.67], [5.059, 8.904, 5.234], [7.426, 7.683, 5.399], [5.038, 8.326, 9.87], [1.066, 9.974, 12.467], [6.13, 0.115, 9.864], [7.73, 5.335, 11.169], [0.003, 4.905, 5.947], [1.467, 10.311, 6.697], [2.9, 5.617, 5.741], [6.392, 8.9, 7.54], [5.436, 4.038, 5.825], [4.682, 3.756, 12.077], [3.59, 6.02, 11.879], [7.875, 3.822, 11.703], [0.161, 3.307, 5.794], [8.515, 2.015, 5.621], [6.156, 5.688, 10.927], [2.774, 1.61, 12.19], [0.51, 1.605, 10.432], [2.772, 2.47, 9.699], [7.364, 2.388, 11.145], [6.079, 1.432, 8.913], [7.073, 1.446, 6.051], [10.377, 5.223, 7.546], [4.625, 1.343, 8.249], [3.629, 8.592, 5.905], [8.627, 5.293, 9.799], [6.535, 8.962, 5.901], [9.963, 1.967, 6.324], [4.356, 5.309, 8.165], [7.911, 2.942, 14.382], [9.2, 5.596, 5.226], [1.802, 2.372, 10.988], [3.405, 10.417, 9.957], [3.264, 6.828, 13.219], [9.798, 10.108, 9.175], [1.372, 5.433, 5.273], [4.016, 4.548, 5.154], [2.956, 5.472, 7.366], [5.168, 4.098, 7.44], [2.117, 0.875, 7.77], [3.199, 3.447, 14.518], [3.246, 7.139, 5.333], [9.157, 5.873, 8.399], [8.528, 1.62, 10.298], [4.705, 7.87, 22.568], [10.51, 2.56, 14.563], [1.207, 10.684, 22.523], [7.572, 5.214, 17.378], [3.489, 2.462, 16.914], [1.207, 4.064, 21.033], [4.707, 9.316, 21.046], [6.236, 6.732, 17.813], [6.459, 5.479, 20.551], [1.67, 2.492, 15.636], [4.674, 2.196, 19.254], [9.043, 6.469, 17.222], [4.706, 4.063, 21.035], [5.5, 1.822, 15.064], [4.136, 8.441, 16.623], [6.459, 10.729, 20.561], [1.206, 5.43, 22.508], [8.204, 10.684, 22.522], [8.209, 5.431, 22.508], [2.957, 5.478, 20.552], [6.852, 8.483, 16.071], [7.944, 0.067, 14.498], [5.31, 6.968, 15.817], [8.204, 2.626, 22.564], [9.335, 7.737, 14.759], [8.204, 7.871, 22.566], [4.709, 7.082, 13.924], [6.456, 6.726, 22.138], [9.897, 10.404, 18.296], [4.705, 2.624, 22.566], [1.207, 9.318, 21.048], [2.833, 1.853, 18.77], [4.347, 0.314, 16.014], [2.957, 2.949, 20.751], [9.957, 8.203, 20.756], [8.206, 9.317, 21.047], [9.955, 10.73, 20.566], [6.555, 1.839, 18.651], [6.456, 8.203, 20.755], [2.956, 10.73, 20.564], [9.956, 6.724, 22.138], [9.955, 1.482, 22.147], [2.956, 6.726, 22.138], [1.056, 9.361, 18.899], [4.906, 3.68, 15.859], [1.206, 2.626, 22.562], [6.438, 8.743, 18.111], [6.456, 1.478, 22.145], [0.573, 1.497, 17.358], [10.003, 3.172, 18.13], [8.181, 9.347, 18.899], [4.642, 8.891, 19.031], [3.879, 5.526, 16.342], [5.992, 0.275, 17.506], [8.285, 4.062, 18.915], [9.956, 2.951, 20.752], [4.71, 10.682, 22.52], [8.138, 6.465, 12.262], [4.708, 5.43, 22.508], [1.414, 7.26, 16.795], [6.364, 5.197, 15.628], [1.339, 3.318, 18.999], [2.84, 8.652, 18.122], [9.957, 5.478, 20.55], [6.455, 2.95, 20.752], [8.205, 4.065, 21.033], [2.957, 8.204, 20.756], [1.275, 4.292, 16.434], [3.101, 10.292, 13.122], [2.956, 1.481, 22.146], [6.19, 3.348, 17.419], [1.206, 7.87, 22.567], [9.064, 3.832, 16.455], [6.382, 8.064, 12.483], [3.017, 0.063, 17.674], [2.22, 6.234, 14.27], [2.644, 8.227, 12.553], [8.335, 9.124, 15.342], [2.128, 5.766, 15.974], [9.83, 0.472, 13.318], [9.631, 9.283, 16.646], [0.173, 7.348, 12.357], [4.508, 9.762, 14.447], [9.651, 5.052, 14.161], [9.509, 6.585, 13.382], [3.161, 3.338, 12.788], [7.003, 1.511, 14.068], [10.157, 7.53, 16.436], [2.563, 0.751, 14.91], [8.679, 1.559, 18.436]]}, "run_times": ["melt and quench of 2 cells with the learned potential PET-MAD, 64 runs (162 atoms): 2,179 to 6,500 s each on 4 vCPUs (AMD EPYC, Intel Xeon).", "r²SCAN relaxation, 127 runs (162 atoms): 92 to 948 s each on 16 vCPUs (AMD EPYC, Intel Xeon).", "HSE06 single point, 4 runs (162 atoms): 328 to 1,134 s each on 16 vCPUs (AMD EPYC, Intel Xeon)."]}